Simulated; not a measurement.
{"formula": "Y3Ru2Hg", "space_group": "P4/mmm", "property": "orbital make-up of the electronic states", "method": {"name": "r²SCAN, with Löwdin's projections of the states", "program": "our DFT code", "known_error": "In our tests on 61 crystals, our DFT code and VASP agreed within 0.05 eV on a centre and 1 point on a share nine times in ten, but another choice of orbitals often changes a share by 10 to 60% of itself, and typically moves a centre by 0.1 eV, or by 0.3 for an early metal's d and 0.7 for a metal's p."}, "notes": ["Our DFT code projects the states on free atoms' orbitals, made orthogonal by Löwdin's method, and our own script averages over energy, so counts and shares are approximate.", "A shell's centre is the mean energy of the middle 80% of its filled states, over all its element's atoms, and its marks are the means around their 10% and 90% points. Its count includes its share of the bonds, so a formally empty shell has one too.", "Energies are from the Fermi level, and states are counted down to −12 eV, or −17 for Y 4d and Hg 5d. A shell may have gaps between its marks, so its centre is a mean and needn't be a level. Weight in a distant band can pull a mark far out, and the centre too.", "Densities of states are of both spins, and are converged to about 5%, except beside narrow peaks and in dips. Those at the Fermi level are averaged over about 0.1 eV, so beside a steep edge they take in its tail.", "The rest of the states lies in shells that aren't named, such as most elements' outer s, or in no orbital, as between the atoms. Most metals' empty p shells aren't projected on, so their neighbours' counts and shares take in part of that weight.", "The d shell of Y is wide enough to take in part of the neighbours' states, so its weight in the filled states and at the Fermi level can be too high.", "These states are calculated without spin–orbit coupling, which would split Hg 5d."], "values": {"filled_shells": {"Y 4d": {"electrons_per_atom": 2.1, "centre_eV": -1.87, "lower_mark_eV": -4.0, "upper_mark_eV": -0.5}, "Ru 4d": {"electrons_per_atom": 7.5, "centre_eV": -1.64, "lower_mark_eV": -2.7, "upper_mark_eV": -0.8}, "Hg 5d": {"electrons_per_atom": 9.9, "centre_eV": -7.85, "lower_mark_eV": -8.2, "upper_mark_eV": -7.5}}, "states_at_the_fermi_level_per_eV_per_atom": 0.58, "mean_states_per_eV_per_atom_in_ranges_from_the_fermi_level": {"−1.5 to 0 eV": 1.15, "−0.3 to 0 eV": 0.59, "0 to 0.3 eV": 0.54, "0 to 1.5 eV": 0.54}, "shares_at_the_fermi_level_percent": {"Y 4d": 43, "Ru 4d": 27, "Hg 5d": 1, "the rest": 30}, "states_at_the_fermi_level_per_eV_per_atom_of_its_element": {"Y 4d": 0.49, "Ru 4d": 0.46, "Hg 5d": 0.024}}, "structure": {"cell": {"a": 3.441, "c": 10.915}, "sites": [["Y", "1a", 0, 0, 0], ["Y", "2g", 0, 0, 0.3049], ["Ru", "2h", 0.5, 0.5, 0.1591], ["Hg", "1d", 0.5, 0.5, 0.5]], "relaxed_in": "r²SCAN", "starting_structure": "a calculated one from the Open Quantum Materials Database"}, "ground_state": {"method": "r²SCAN", "program": "our DFT code", "energy_above_hull_meV_per_atom": 0, "magnetic_order": "none"}, "notes_on_the_results": {"notes": ["Within 1.5 eV of the Fermi level the density of states, per eV and atom and averaged over about 0.1 eV, is highest (1.81) at −1.30 eV. It stays above half of that from −2.83 to −0.68 eV, which reaches beyond those 1.5 eV. Within 1.5 eV of the Fermi level it is lowest (0.32) at +0.70 eV."]}, "run_times": {"this_property": ["Our DFT code, r²SCAN single point with density of states (6 atoms, 400 k-points, 2,166-point k-mesh for the density of states): 85 s on 4 vCPUs (Intel Xeon)."]}}